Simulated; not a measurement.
{"material": "amorphous B₄₂Si₃₀N₂₁H₇ at 2.657 g/cm³", "nominal_atomic_percent": {"B": 42.0, "H": 7.0, "N": 21.0, "Si": 30.0}, "how_its_cells_were_made": "Learned potentials (NEPs) cooled 6 melts of about 105 atoms (starting temperature 3200 to 3400 K) at 6.9 to 29 K/ps, at the stated density. Of several coolings of each, the amorphous one of lowest energy was annealed by the learned potential PET-MAD. The amorphous ones were 6 from NEP89. VASP, in r²SCAN+rVV10 without spin, then relaxed each glass's atoms at 0 K. Springs hindered gas molecules from forming while it was hot. The density is an input. So fast a quench leaves far more dangling bonds than a real film has, and the composition may really crystallise or unmix.", "cell": "Number 3 of 6. One cell's values scatter about the glass's.", "atoms_in_the_cell": {"B": 44, "H": 8, "N": 22, "Si": 31}, "structure": {"method": "A learned potential's quench, last relaxed in r²SCAN+rVV10 by our DFT code.", "cubic_cell_side_angstrom": 10.128, "positions_angstrom": {"B": [[9.53, 9.45, 2.96], [2.55, 4.91, 0.21], [9.75, 0.74, 1.77], [7.16, 1.73, 2.06], [7.05, 7.29, 5.82], [1.92, 6.2, 9.4], [2.2, 3.92, 7.72], [7.42, 9.16, 5.41], [7.83, 9.38, 3.71], [6.97, 9.91, 2.11], [10.03, 8.44, 0.21], [1.11, 1.12, 5.36], [7.72, 2.07, 3.87], [1.97, 8.77, 7.62], [3.31, 4.04, 3.6], [6.98, 7.92, 4.18], [2.89, 9.52, 0.45], [2.33, 0.26, 4.38], [4.98, 5.52, 9.08], [8.28, 7.82, 2.96], [2.79, 3.51, 9.29], [6.68, 5.47, 0.94], [5.36, 7.49, 3.53], [8.27, 6.64, 4.52], [0.0, 4.06, 9.5], [0.52, 9.36, 1.57], [0.16, 3.76, 3.3], [1.52, 6.53, 3.68], [1.7, 4.66, 3.63], [9.81, 0.08, 0.19], [9.65, 7.95, 1.8], [0.26, 5.71, 8.84], [5.76, 4.84, 3.18], [0.48, 4.31, 4.8], [1.38, 3.6, 0.34], [1.18, 2.98, 8.85], [0.48, 4.21, 7.87], [3.27, 5.14, 8.7], [5.41, 1.81, 1.74], [8.24, 0.67, 2.86], [1.63, 5.57, 5.12], [0.88, 5.31, 0.36], [6.66, 1.96, 9.78], [7.4, 5.22, 5.19]], "H": [[2.62, 3.27, 6.77], [8.31, 1.36, 6.75], [7.42, 9.27, 1.21], [3.38, 6.99, 1.71], [7.81, 3.2, 3.42], [7.66, 7.49, 1.99], [5.49, 6.98, 2.45], [8.57, 1.73, 0.61]], "N": [[4.28, 8.59, 3.32], [7.68, 7.85, 8.99], [6.51, 1.92, 4.7], [6.87, 5.05, 2.32], [5.29, 3.19, 6.84], [5.19, 8.34, 7.99], [5.3, 2.19, 0.38], [2.1, 9.32, 1.82], [7.91, 5.46, 0.2], [3.77, 3.08, 4.56], [6.74, 0.39, 9.42], [6.03, 5.63, 8.07], [2.52, 0.8, 0.07], [4.39, 9.24, 0.5], [4.38, 4.64, 2.78], [7.75, 2.34, 0.79], [5.35, 5.66, 0.36], [6.03, 4.79, 4.64], [7.81, 4.47, 6.36], [7.17, 3.09, 8.79], [4.32, 1.1, 2.41], [4.33, 0.83, 8.43]], "Si": [[2.67, 7.96, 2.85], [8.86, 6.78, 9.65], [0.85, 2.44, 1.95], [9.78, 2.32, 4.7], [5.15, 6.44, 5.25], [5.43, 3.2, 5.13], [0.06, 7.09, 5.14], [5.23, 9.67, 9.16], [9.43, 3.86, 6.41], [3.09, 5.74, 6.6], [8.53, 5.09, 3.08], [0.25, 6.14, 2.11], [1.07, 6.93, 7.35], [1.74, 8.15, 9.5], [5.03, 9.67, 2.06], [8.26, 3.79, 9.93], [8.62, 10.02, 6.88], [3.75, 8.24, 6.95], [6.58, 4.06, 7.56], [8.14, 9.57, 9.1], [3.97, 5.48, 1.36], [4.74, 1.53, 6.99], [3.8, 1.9, 9.68], [6.02, 0.42, 5.48], [4.02, 9.48, 4.89], [0.8, 0.07, 7.02], [1.06, 1.04, 9.23], [2.93, 1.89, 5.56], [6.58, 7.26, 7.76], [0.62, 9.37, 4.59], [2.58, 0.94, 2.56]]}}, "density": {"method": "It's an input.", "g_per_cm3": 2.66}, "pressure": {"method": "The static pressure at that density, in r²SCAN+rVV10 by our DFT code.", "known_error": "It was within 1.5 GPa of VASP's in 19 films. It depends on the quench, and isn't a prediction of a deposited film's stress.", "gpa": 1.8}, "thermal_conductivity": {"method": "Calculated by the harmonic theory of Allen and Feldman, in r²SCAN+rVV10 without spin, by our plane-wave PAW DFT code. That relaxed the cell's atoms again at its volume, to 0.003 eV/Å, and found its force constants by perturbation theory, at 500 eV and the k-point (¼, ¼, ¼). They were interpolated to 4×4×4 wavevectors. The long-ranged forces of the Born charges are left out in this cell, where the filled and empty levels at that k-point, which may be a defect's, lie within 0.5 eV, and the levels there are smeared by 0.05 eV. A mode's diffusivity sums its couplings to the others by the heat flux, and we gave that sum's delta function a Gaussian's standard deviation of 1.8 meV, which is four spacings of the lower half of the modes. The modes have Bose–Einstein statistics, and the structure is frozen at every temperature. Anharmonicity, the long free paths of sound waves, any electrons' heat and a film's interfaces are left out.", "known_error": "It failed its check, and can read far too low. For 17 films of silicon nitride, silicon and carbon at room temperature, it gave a median 0.7 of the measured value, and 0.4 to 1.0 for eight in ten. It told them apart no better than one constant does. Hydrogenated silicon came out at a third of the measured value, and a bulk diamond-like carbon at under a tenth. Three carbon films read 0.8 to 1.5 at room temperature, and 0.4 to 0.9 at 100 K.", "cautions": ["Some of these results are doubtful; see the notes after them."], "at_300_k_w_per_m_k": 1.07, "along_x_y_and_z_at_300_k_w_per_m_k": [1.16, 0.99, 1.07], "by_temperature_w_per_m_k": {"100 K": 0.452, "150 K": 0.694, "200 K": 0.867, "250 K": 0.987, "300 K": 1.07, "400 K": 1.18, "500 K": 1.24, "600 K": 1.28}, "notes_on_the_results": {"cautions": ["In this cell, halving or doubling the Gaussian changes the value at 100 K by 22%."]}}, "run_times": ["r²SCAN+rVV10 relaxation, perturbation theory and Allen–Feldman sums in our DFT code (105 atoms): 419 s on 16 vCPUs (AMD EPYC)."]}